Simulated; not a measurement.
{"material": "amorphous Al₀.₉Mg₀.₁O₁.₄₅ on GaN", "family": "amorphous insulators on GaN and silicon carbide", "design": {"channel": "GaN", "host": "Al", "guest": "Mg", "share": 0.1, "nitrogen": 0}, "what": "one cell of amorphous Al₀.₉Mg₀.₁O₁.₄₅", "formula": "Al46Mg5O74", "method": "Quenched from the melt with the learned potential PET-MAD, which also gave the vibrations, and relaxed with its cell in r²SCAN (our DFT code). The gap with vibrations is from one snapshot, so its difference from the gap at rest is noisy. A gap is at Γ. It passes over one filled level for every 20 anions, and up to as many empty ones that are spread over fewer than ten atoms. Our DFT code is version 0.2.0, and VASP is version 6.6.1, in our patched build r10. PET-MAD gives forces in two ways, as the gradient of its energy and by a quicker direct prediction, which needn't agree with it. This cell was quenched with the gradient, and the glasses in the method's own check against measurements with the direct forces. The optical permittivity is from r²SCAN in VASP.", "check_against_measurements": {"summary": "Barriers for holes were compared with 18 photoemission values from three groups, mostly of simple oxides on GaN. A change of insulator within one group's values was 0.63 eV off, against 1.03 eV for predicting no change, but among the metal oxides alone it was hardly better than predicting no change. Barriers for electrons failed the same check (1.6 eV off, no better than no change), and oxynitrides, the interface's own dipole and the other properties are unchecked.", "properties": {"barrier for holes": {"bar": "missed, with an error in a change of 0.63 eV, where 0.5 was allowed and predicting no change gives 1.03", "least_change_taken_as_resolved": "0.65 eV"}}, "failed": {"barrier for electrons": "an error in a change of 1.63 eV, against a bar of 0.50 and 1.60 for predicting no change"}}, "known_limit": "Against 12 measured cases on GaN and SiC, ten of this method's conduction edges were within about 0.8 eV, as often high as low. MgO's was about 3 eV too low, and that of an oxide of Al and Ti 1.5 eV too high. So a change in the barrier for electrons between insulators was no better than predicting none.", "caveats": ["By our own rule, a cell is partly crystallised if its cations' strongest Bragg peak is over half a perfect crystal's. Glassy ones have 0.15 to 0.4 of it, and some lie between.", "The hybrid's gaps of these glasses can miss those of real films by about 2 eV either way. Silica's is 9.9 eV against a measured 8.9 (Afanas'ev and Stesmans, 2000), and MgO's barriers on GaN are 2.3 eV for holes and 0.1 for electrons, against a measured 1.2 and 2.8 (Supardan and colleagues, 2019)."], "quench_ps": 13.8, "partly_crystallised": false, "density_g_cm3": 3.049, "optical_permittivity_zz": 2.732, "gap_ev": {"r2scan": 4.459, "hse06": 5.528, "dielectric_dependent_pbe0": 7.437, "dielectric_dependent_pbe0_with_vibrations": 7.075}, "cations": {"Al": {"anions_around": 4.543, "median_bond_angstrom": 1.807}, "Mg": {"anions_around": 5.2, "median_bond_angstrom": 2.074}}, "largest_force_left_ev_angstrom": 0.053, "structure_from_learned_potential": {"lattice_angstrom": [[11.146, 0.0, 0.0], [0.0, 11.146, 0.0], [0.0, 0.0, 11.146]], "sites_fractional": [["O", 0.1734, 0.4691, 0.3075], ["O", 0.6717, 0.8634, 0.3207], ["Al", 0.5198, 0.4301, 0.3489], ["O", 0.8904, 0.2211, 0.5703], ["Al", 0.9127, 0.398, 0.014], ["O", 0.7778, 0.6286, 0.3447], ["O", 0.6611, 0.0761, 0.9239], ["Al", 0.8574, 0.3592, 0.6563], ["Al", 0.7153, 0.2912, 0.2093], ["O", 0.4136, 0.2102, 0.5261], ["O", 0.4988, 0.6298, 0.6016], ["O", 0.2061, 0.3885, 0.5769], ["Al", 0.927, 0.2131, 0.4031], ["Al", 0.1427, 0.6217, 0.3447], ["O", 0.3359, 0.9887, 0.4097], ["Al", 0.7666, 0.815, 0.8612], ["O", 0.3205, 0.8598, 0.1557], ["Mg", 0.6534, 0.8025, 0.1369], ["O", 0.9913, 0.0674, 0.418], ["Al", 0.0073, 0.7969, 0.8757], ["O", 0.8102, 0.7147, 0.1085], ["O", 0.9361, 0.9808, 0.6607], ["O", 0.3966, 0.3037, 0.0055], ["Al", 0.2692, 0.5756, 0.8993], ["O", 0.5546, 0.9533, 0.1027], ["O", 0.3804, 0.113, 0.1965], ["Al", 0.113, 0.9546, 0.6978], ["O", 0.623, 0.5435, 0.9887], ["O", 0.0051, 0.6628, 0.2802], ["O", 0.243, 0.2287, 0.3895], ["O", 0.0382, 0.6906, 0.9891], ["Al", 0.6837, 0.197, 0.8252], ["Al", 0.9738, 0.2123, 0.1098], ["O", 0.6233, 0.1333, 0.6806], ["O", 0.0288, 0.2094, 0.2494], ["O", 0.4223, 0.5346, 0.879], ["Al", 0.1403, 0.3123, 0.2978], ["Al", 0.9028, 0.9507, 0.086], ["O", 0.5222, 0.683, 0.1671], ["O", 0.2807, 0.7319, 0.573], ["Al", 0.8911, 0.6283, 0.9863], ["O", 0.8451, 0.4823, 0.9042], ["Al", 0.2618, 0.8592, 0.4708], ["Mg", 0.168, 0.0761, 0.4265], ["O", 0.2167, 0.1481, 0.9607], ["O", 0.0826, 0.7948, 0.7271], ["Al", 0.2228, 0.3186, 0.9973], ["O", 0.6883, 0.8812, 0.7393], ["Al", 0.42, 0.2672, 0.1588], ["O", 0.47, 0.7857, 0.7999], ["Al", 0.5773, 0.4927, 0.6396], ["O", 0.4315, 0.4659, 0.1932], ["Al", 0.538, 0.6544, 0.8913], ["Al", 0.7098, 0.0376, 0.3352], ["O", 0.716, 0.7003, 0.5491], ["O", 0.0982, 0.5942, 0.5103], ["O", 0.4206, 0.1876, 0.7946], ["O", 0.0148, 0.8884, 0.1758], ["O", 0.6306, 0.6062, 0.7691], ["O", 0.0132, 0.3951, 0.6908], ["O", 0.6109, 0.3303, 0.8746], ["Al", 0.3817, 0.7326, 0.2238], ["Al", 0.5877, 0.7525, 0.6605], ["O", 0.6493, 0.4372, 0.2357], ["O", 0.2452, 0.3162, 0.1659], ["O", 0.7177, 0.4224, 0.6941], ["Al", 0.0411, 0.443, 0.5302], ["Al", 0.4363, 0.3581, 0.8587], ["O", 0.9159, 0.5145, 0.1141], ["O", 0.4064, 0.75, 0.3826], ["O", 0.1859, 0.5691, 0.7572], ["Al", 0.3205, 0.337, 0.4832], ["Mg", 0.1652, 0.7878, 0.0715], ["O", 0.1611, 0.7892, 0.3708], ["Al", 0.3995, 0.9844, 0.1101], ["Al", 0.0189, 0.8173, 0.3113], ["Al", 0.3291, 0.8479, 0.8492], ["O", 0.8769, 0.471, 0.5322], ["O", 0.8324, 0.2876, 0.0989], ["O", 0.2779, 0.7294, 0.935], ["O", 0.908, 0.8344, 0.4233], ["Mg", 0.5599, 0.929, 0.8973], ["O", 0.2534, 0.6436, 0.2122], ["O", 0.2213, 0.489, 0.0222], ["Al", 0.9144, 0.968, 0.5079], ["Al", 0.4149, 0.134, 0.3675], ["O", 0.1524, 0.9502, 0.5469], ["Al", 0.4888, 0.2222, 0.6589], ["Al", 0.167, 0.4116, 0.7267], ["O", 0.3906, 0.9742, 0.9444], ["O", 0.545, 0.8842, 0.5715], ["O", 0.8713, 0.7033, 0.8398], ["Al", 0.1487, 0.6747, 0.6433], ["O", 0.7745, 0.0151, 0.1663], ["O", 0.1136, 0.9107, 0.9298], ["O", 0.4611, 0.2865, 0.321], ["O", 0.5594, 0.0644, 0.3676], ["O", 0.6393, 0.7801, 0.9504], ["O", 0.0712, 0.1027, 0.7734], ["O", 0.5982, 0.2128, 0.1392], ["O", 0.0251, 0.3376, 0.4159], ["Al", 0.6941, 0.4716, 0.8537], ["Al", 0.0878, 0.0649, 0.9279], ["Al", 0.3887, 0.637, 0.497], ["O", 0.0463, 0.3137, 0.0083], ["Al", 0.32, 0.0903, 0.8559], ["O", 0.8755, 0.8994, 0.9381], ["O", 0.7579, 0.0002, 0.4939], ["O", 0.972, 0.0831, 0.0302], ["O", 0.2684, 0.9681, 0.7596], ["O", 0.388, 0.4845, 0.4393], ["O", 0.8357, 0.2271, 0.7888], ["O", 0.2568, 0.3555, 0.8378], ["Al", 0.2681, 0.4853, 0.174], ["Al", 0.8708, 0.6185, 0.2182], ["O", 0.7793, 0.1992, 0.3285], ["Mg", 0.5066, 0.9006, 0.4032], ["Al", 0.9319, 0.1362, 0.7014], ["Al", 0.6556, 0.9871, 0.6181], ["Al", 0.6501, 0.0771, 0.0806], ["Al", 0.7591, 0.7744, 0.4147], ["Al", 0.5632, 0.5322, 0.1313], ["Al", 0.7551, 0.5523, 0.4829], ["O", 0.4764, 0.3798, 0.6879], ["O", 0.6203, 0.4668, 0.4774]]}, "structure_after_r2scan": {"lattice_angstrom": [[11.205, 0.151, 0.197], [0.151, 11.03, -0.087], [0.197, -0.087, 11.227]], "sites_fractional": [["O", 0.1806, 0.466, 0.3116], ["O", 0.6682, 0.8568, 0.3172], ["Al", 0.5357, 0.4256, 0.3692], ["O", 0.8914, 0.2237, 0.5729], ["Al", 0.9089, 0.3949, 0.0132], ["O", 0.7845, 0.6251, 0.3461], ["O", 0.6582, 0.0772, 0.9246], ["Al", 0.865, 0.3636, 0.6597], ["Al", 0.7135, 0.292, 0.2106], ["O", 0.4157, 0.2127, 0.522], ["O", 0.5053, 0.6351, 0.6042], ["O", 0.2125, 0.3917, 0.5692], ["Al", 0.9268, 0.2149, 0.4029], ["Al", 0.1453, 0.6219, 0.3472], ["O", 0.3359, 0.9919, 0.4103], ["Al", 0.7666, 0.8088, 0.8659], ["O", 0.3182, 0.8628, 0.1587], ["Mg", 0.6487, 0.7954, 0.14], ["O", 0.9942, 0.0667, 0.4237], ["Al", 0.0068, 0.7956, 0.8745], ["O", 0.8152, 0.7195, 0.1115], ["O", 0.8593, 0.9889, 0.6542], ["O", 0.3876, 0.2806, 0.9927], ["Al", 0.2676, 0.5733, 0.8976], ["O", 0.5542, 0.9535, 0.103], ["O", 0.3805, 0.1211, 0.1946], ["Al", 0.1399, 0.946, 0.7046], ["O", 0.62, 0.5426, 0.9918], ["O", 0.0114, 0.663, 0.2778], ["O", 0.2456, 0.2257, 0.3846], ["O", 0.0398, 0.6899, 0.9858], ["Al", 0.6812, 0.1974, 0.8253], ["Al", 0.974, 0.2113, 0.1117], ["O", 0.6327, 0.1356, 0.6802], ["O", 0.0261, 0.2092, 0.2497], ["O", 0.4218, 0.5311, 0.8796], ["Al", 0.1411, 0.3086, 0.2954], ["Al", 0.8998, 0.9475, 0.0868], ["O", 0.5166, 0.6775, 0.1752], ["O", 0.2798, 0.7341, 0.5739], ["Al", 0.8951, 0.627, 0.9865], ["O", 0.8423, 0.4815, 0.9078], ["Al", 0.2646, 0.8585, 0.4658], ["Mg", 0.1689, 0.0808, 0.439], ["O", 0.2016, 0.1492, 0.9434], ["O", 0.0791, 0.7978, 0.724], ["Al", 0.2166, 0.3162, 0.9914], ["O", 0.6839, 0.873, 0.7505], ["Al", 0.4185, 0.2755, 0.1504], ["O", 0.4719, 0.7853, 0.8074], ["Al", 0.5834, 0.4941, 0.6472], ["O", 0.4233, 0.4488, 0.1587], ["Al", 0.5355, 0.6524, 0.8957], ["Al", 0.7045, 0.039, 0.3262], ["O", 0.7213, 0.7021, 0.5507], ["O", 0.0993, 0.5971, 0.5104], ["O", 0.4245, 0.1836, 0.7844], ["O", 0.0131, 0.8876, 0.1748], ["O", 0.6303, 0.604, 0.7726], ["O", 0.0201, 0.3966, 0.6901], ["O", 0.606, 0.3318, 0.8769], ["Al", 0.3772, 0.7363, 0.2299], ["Al", 0.5918, 0.7575, 0.6653], ["O", 0.6405, 0.4389, 0.2417], ["O", 0.2363, 0.314, 0.1584], ["O", 0.7229, 0.4211, 0.6992], ["Al", 0.0477, 0.4432, 0.5302], ["Al", 0.4362, 0.3544, 0.8545], ["O", 0.9192, 0.5145, 0.1117], ["O", 0.4031, 0.759, 0.3881], ["O", 0.1896, 0.5716, 0.7549], ["Al", 0.327, 0.3406, 0.467], ["Mg", 0.1604, 0.7896, 0.0702], ["O", 0.1597, 0.7922, 0.3723], ["Al", 0.3996, 0.9859, 0.1151], ["Al", 0.0206, 0.8201, 0.3112], ["Al", 0.3328, 0.849, 0.8609], ["O", 0.8849, 0.4745, 0.5375], ["O", 0.8316, 0.2886, 0.1016], ["O", 0.2793, 0.7279, 0.9395], ["O", 0.9049, 0.8353, 0.4212], ["Mg", 0.5618, 0.9274, 0.8984], ["O", 0.2567, 0.6411, 0.2156], ["O", 0.2147, 0.4884, 0.0191], ["Al", 0.9001, 0.9736, 0.5017], ["Al", 0.4094, 0.1375, 0.3608], ["O", 0.1574, 0.9524, 0.5533], ["Al", 0.4946, 0.2197, 0.6501], ["Al", 0.1731, 0.4127, 0.7207], ["O", 0.3896, 0.9778, 0.952], ["O", 0.5633, 0.8918, 0.5758], ["O", 0.8766, 0.6985, 0.8406], ["Al", 0.1495, 0.6741, 0.6415], ["O", 0.7698, 0.0187, 0.1661], ["O", 0.1147, 0.9069, 0.926], ["O", 0.451, 0.2995, 0.3253], ["O", 0.5542, 0.0683, 0.3523], ["O", 0.6387, 0.7754, 0.9565], ["O", 0.049, 0.0734, 0.7627], ["O", 0.5966, 0.2199, 0.1392], ["O", 0.0294, 0.3343, 0.4185], ["Al", 0.6937, 0.4692, 0.8573], ["Al", 0.0782, 0.0611, 0.9193], ["Al", 0.3973, 0.6439, 0.5022], ["O", 0.0432, 0.3107, 0.0072], ["Al", 0.3282, 0.0963, 0.8624], ["O", 0.8739, 0.8969, 0.9393], ["O", 0.7496, 0.0059, 0.473], ["O", 0.9691, 0.08, 0.0316], ["O", 0.2813, 0.9676, 0.7656], ["O", 0.4, 0.4943, 0.4391], ["O", 0.8347, 0.2296, 0.7966], ["O", 0.2575, 0.3575, 0.8329], ["Al", 0.2643, 0.4827, 0.1673], ["Al", 0.8777, 0.6221, 0.2178], ["O", 0.7787, 0.2059, 0.329], ["Mg", 0.5111, 0.9094, 0.4136], ["Al", 0.9139, 0.1292, 0.6998], ["Al", 0.6846, 0.9856, 0.626], ["Al", 0.6457, 0.0785, 0.0801], ["Al", 0.7568, 0.7753, 0.4138], ["Al", 0.5548, 0.5261, 0.1319], ["Al", 0.7643, 0.5538, 0.4863], ["O", 0.4834, 0.3789, 0.6871], ["O", 0.6337, 0.4635, 0.4863]]}, "run_times": ["r²SCAN and HSE06 on the channel's crystal in our DFT code (4 atoms): 11 s on 16 vCPUs (Intel Xeon).", "melt and quench of the insulator on the channel with PET-MAD, 10 runs (307 atoms): 733 to 1,926 s each on 16 vCPUs (AMD EPYC, Intel Xeon).", "r²SCAN relaxation of the stack in our DFT code, 10 runs (397 atoms): 263 to 582 s each on 16 vCPUs (AMD EPYC, Intel Xeon).", "melt, quench and vibrations of the glass with PET-MAD, on its energy's gradient, 6 runs (125 atoms): 2,507 to 2,859 s each on 4 vCPUs (Intel Xeon).", "r²SCAN relaxation of the glass in our DFT code, 6 runs (125 atoms): 58 to 301 s each on 16 vCPUs (AMD EPYC, Intel Xeon).", "levels of the glass in our DFT code, once with HSE06 and twice with dielectric-dependent PBE0, 6 runs (125 atoms): 125 to 426 s each on 16 vCPUs (AMD EPYC, Intel Xeon)."]}